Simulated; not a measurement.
{"formula": "ScTiSb", "space_group": "I4/mmm", "property": "altermagnetism and spin splitting", "method": {"name": "r²SCAN", "program": "dft", "known_error": "Its classing of a given order agreed with a second analysis for all 137 antiferromagnets in our tests, so it is as sure as the calculated order and structure."}, "notes": ["In the calculated order, spins are opposed in half of the Ti–Ti pairs at 2.89 Å and in all at 4.09 Å. The real crystal's pattern can be another.", "The values leave out spin–orbit coupling.", "The remaining notes are on the crystal's structure and ground state.", "r²SCAN can give a metal moments that are too large, or that the real one lacks, and can choose the wrong order."], "caution": "The crystal's structure or ground state is in some doubt; see the notes after the results.", "structure": {"cell": {"a": 4.086, "c": 15.28}, "sites": [["Sc", "4e", 0, 0, 0.1715], ["Ti", "4c", 0, 0.5, 0], ["Sb", "4e", 0, 0, 0.365]], "relaxed_in": "r²SCAN", "starting_structure": "a calculated one from the Open Quantum Materials Database"}, "values": {"is_altermagnet": false, "largest_spin_moment_within_a_sphere_μB": 1.08, "best_other_order_less_best_altermagnet_meV_per_magnetic_atom": -72}, "ground_state": {"method": "r²SCAN", "program": "dft", "energy_above_hull_meV_per_atom": 10, "magnetic_order": "antiferromagnetic"}, "notes_on_the_results": {"notes": ["It isn't an altermagnet, since a translation takes one spin's atoms to the other's, which makes the two spins' bands the same at every k-point. Of the orders that were searched, the best altermagnet lies 72 meV per Ti higher. That compares the best order of each sort on the structure and k-points of the search's rougher runs, and so leaves out what each gains by relaxing.", "The remaining notes are on the crystal's structure and ground state.", "The crystal lies 10 meV per atom above another structure of this formula, one from Alexandria in space group P4/nmm.", "In its magnetic order, a distortion strains the crystal by up to 0.3%, which is averaged out in the structure that is given."]}}